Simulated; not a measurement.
{"series": "recombinative desorption, as the face changes (reaction: CH₃* + H* → CH₄(g); crystal: Si; cover of the other sites: H; site's atoms: Ge and Ge)", "what_changes": "the face", "about": "These values are gathered from the members' own records, and the series may have further members that aren't given here. A pair of members is compared in the methods that have both. The methods disagree on it if two put it in opposite orders, each by more than any stated margin, and it's otherwise too close to tell if one is within that margin. Signs are counted likewise. A percentage is null where the mean size is within the margin. Agreement between methods doesn't show that they're right.", "quantities": [{"quantity": "the barrier from the lowest earlier minimum on the surface to the saddle, in eV", "methods_and_checks": [{"for": ["(001)-2×1 with rebonded SB steps, at two neighbouring rebonded atoms at a step's foot (Ge–CH₃ and Ge–H)", "(001)-2×1 with unrebonded SB steps, at two neighbouring atoms of a step's edge (Ge–CH₃ and Ge–H)", "(001)-2×1, at the two atoms of one dimer (Ge–CH₃ and Ge–H)", "(110), at two bonded surface atoms (Ge–CH₃ and Ge–H)"], "about": "Plane-wave PAW DFT on slabs in the DFT code, with no zero-point terms. A learned potential proposed the structures, r²SCAN+rVV10 converged them, and any other method is a single point on those. This sort of step missed our check against measurements. Against 6 measured barriers to the desorption of H₂ from Si, Ge and diamond, and of HCl and HBr from Ge, with zero-point terms added and the lowest of our mechanisms for each, r²SCAN+rVV10 was off by 0.33 eV on average (15% of their mean size), and too high in 4. On the same structures the error was 0.34 eV (15%) in HSE06-D3(BJ), 0.43 eV (19%) in rev-vdW-DF2, 0.49 eV (21%) in RPBE. Of 8 differences over 0.3 eV between those cases, r²SCAN+rVV10 had the right sign in 8, and was off by 0.63 eV (39%) on average. Most of the references rest on desorption peaks with an assumed prefactor, and are uncertain by about 15%. The largest misses, on diamond, are each for one mechanism. RPBE has no dispersion term, so can put a state that dispersion binds, as it does a large adsorbed molecule, far too high. The methods' agreement is therefore also counted without it. A value “on a cluster” is a hybrid's on the slab, corrected to the named method on a cluster that is cut from it, and so isn't independent of that hybrid's."}, {"for": ["(111), at two neighbouring top atoms (Ge–CH₃ and Ge–H)"], "about": "Plane-wave PAW DFT on slabs in the DFT code, with no zero-point terms. A learned potential proposed the structures, r²SCAN+rVV10 converged them, and any other method is a single point on those. This sort of step missed our check against measurements. Against 6 measured barriers to the desorption of H₂ from Si, Ge and diamond, and of HCl and HBr from Ge, with zero-point terms added and the lowest of our mechanisms for each, r²SCAN+rVV10 was off by 0.33 eV on average (15% of their mean size), and too high in 4. On the same structures the error was 0.34 eV (15%) in HSE06-D3(BJ), 0.43 eV (19%) in rev-vdW-DF2, 0.49 eV (21%) in RPBE. Of 8 differences over 0.3 eV between those cases, r²SCAN+rVV10 had the right sign in 8, and was off by 0.63 eV (39%) on average. Most of the references rest on desorption peaks with an assumed prefactor, and are uncertain by about 15%. The largest misses, on diamond, are each for one mechanism. RPBE has no dispersion term, so can put a state that dispersion binds, as it does a large adsorbed molecule, far too high. The methods' agreement is therefore also counted without it."}], "members": [{"member": "(001)-2×1 with rebonded SB steps, at two neighbouring rebonded atoms at a step's foot (Ge–CH₃ and Ge–H)", "note": "Its own record lists a doubt.", "r²SCAN+rVV10": 2.47, "CCSD(T) on a cluster": 2.8, "HSE06-D3(BJ)": 2.52, "rev-vdW-DF2": 2.22, "RPBE": 2.27, "ωB97M-V on a cluster": 2.83}, {"member": "(001)-2×1 with unrebonded SB steps, at two neighbouring atoms of a step's edge (Ge–CH₃ and Ge–H)", "note": "Its own record lists a doubt.", "r²SCAN+rVV10": 2.48, "CCSD(T) on a cluster": 2.82, "HSE06-D3(BJ)": 2.57, "rev-vdW-DF2": 2.26, "RPBE": 2.34, "ωB97M-V on a cluster": 2.82}, {"member": "(001)-2×1, at the two atoms of one dimer (Ge–CH₃ and Ge–H)", "r²SCAN+rVV10": 2.47, "CCSD(T) on a cluster": 2.74, "HSE06-D3(BJ)": 2.51, "rev-vdW-DF2": 2.26, "RPBE": 2.3, "ωB97M-V": 2.8}, {"member": "(110), at two bonded surface atoms (Ge–CH₃ and Ge–H)", "r²SCAN+rVV10": 2.61, "CCSD(T) on a cluster": 2.88, "HSE06-D3(BJ)": 2.67, "rev-vdW-DF2": 2.39, "RPBE": 2.44, "ωB97M-V on a cluster": 2.91}, {"member": "(111), at two neighbouring top atoms (Ge–CH₃ and Ge–H)", "note": "Its own record lists a doubt.", "r²SCAN+rVV10": 2.58, "HSE06-D3(BJ)": 2.66, "rev-vdW-DF2": 2.34, "RPBE": 2.41}], "agreement": {"margin": 0.03, "all methods but CCSD(T) on a cluster and RPBE and ωB97M-V on a cluster": {"on_each_member's_sign": {"agree": 5, "disagree": 0}, "on_each_pair's_order": {"agree": 6, "disagree": 0, "too_close_to_tell": 4}}, "all methods": {"on_each_member's_sign": {"agree": 5, "disagree": 0}, "on_each_pair's_order": {"agree": 6, "disagree": 1, "too_close_to_tell": 3}}, "HSE06-D3(BJ) against r²SCAN+rVV10": {"on_each_member's_sign": {"agree": 5, "disagree": 0}, "on_each_pair's_order": {"agree": 6, "disagree": 0, "too_close_to_tell": 4}, "mean_difference": 0.064, "mean_absolute_difference_as_percent_of_the_mean_size": 2.5, "mean_absolute_difference_in_changes_between_members_as_percent_of_their_mean_size": 33.3}, "rev-vdW-DF2 against r²SCAN+rVV10": {"on_each_member's_sign": {"agree": 5, "disagree": 0}, "on_each_pair's_order": {"agree": 6, "disagree": 0, "too_close_to_tell": 4}, "mean_difference": -0.228, "mean_absolute_difference_as_percent_of_the_mean_size": 9.0, "mean_absolute_difference_in_changes_between_members_as_percent_of_their_mean_size": 25.6}, "RPBE against r²SCAN+rVV10": {"on_each_member's_sign": {"agree": 5, "disagree": 0}, "on_each_pair's_order": {"agree": 6, "disagree": 0, "too_close_to_tell": 4}, "mean_difference": -0.17, "mean_absolute_difference_as_percent_of_the_mean_size": 6.7, "mean_absolute_difference_in_changes_between_members_as_percent_of_their_mean_size": 30.8}, "CCSD(T) on a cluster against r²SCAN+rVV10": {"on_each_member's_sign": {"agree": 4, "disagree": 0}, "on_each_pair's_order": {"agree": 3, "disagree": 0, "too_close_to_tell": 3}, "mean_difference": 0.302, "mean_absolute_difference_as_percent_of_the_mean_size": 12.1, "mean_absolute_difference_in_changes_between_members_as_percent_of_their_mean_size": 62.8}, "ωB97M-V on a cluster against r²SCAN+rVV10": {"on_each_member's_sign": {"agree": 3, "disagree": 0}, "on_each_pair's_order": {"agree": 2, "disagree": 0, "too_close_to_tell": 1}, "mean_difference": 0.333, "mean_absolute_difference_as_percent_of_the_mean_size": 13.2, "mean_absolute_difference_in_changes_between_members_as_percent_of_their_mean_size": 42.9}}}, {"quantity": "the largest rise on the whole way from the reactants to the products, any desorption included, in eV", "methods_and_checks": [{"for": ["(001)-2×1 with rebonded SB steps, at two neighbouring rebonded atoms at a step's foot (Ge–CH₃ and Ge–H)", "(001)-2×1 with unrebonded SB steps, at two neighbouring atoms of a step's edge (Ge–CH₃ and Ge–H)", "(001)-2×1, at the two atoms of one dimer (Ge–CH₃ and Ge–H)", "(110), at two bonded surface atoms (Ge–CH₃ and Ge–H)"], "about": "Plane-wave PAW DFT on slabs in the DFT code, with no zero-point terms. A learned potential proposed the structures, r²SCAN+rVV10 converged them, and any other method is a single point on those. This sort of step missed our check against measurements. Against 6 measured barriers to the desorption of H₂ from Si, Ge and diamond, and of HCl and HBr from Ge, with zero-point terms added and the lowest of our mechanisms for each, r²SCAN+rVV10 was off by 0.33 eV on average (15% of their mean size), and too high in 4. On the same structures the error was 0.34 eV (15%) in HSE06-D3(BJ), 0.43 eV (19%) in rev-vdW-DF2, 0.49 eV (21%) in RPBE. Of 8 differences over 0.3 eV between those cases, r²SCAN+rVV10 had the right sign in 8, and was off by 0.63 eV (39%) on average. Most of the references rest on desorption peaks with an assumed prefactor, and are uncertain by about 15%. The largest misses, on diamond, are each for one mechanism. RPBE has no dispersion term, so can put a state that dispersion binds, as it does a large adsorbed molecule, far too high. The methods' agreement is therefore also counted without it. A value “on a cluster” is a hybrid's on the slab, corrected to the named method on a cluster that is cut from it, and so isn't independent of that hybrid's."}, {"for": ["(111), at two neighbouring top atoms (Ge–CH₃ and Ge–H)"], "about": "Plane-wave PAW DFT on slabs in the DFT code, with no zero-point terms. A learned potential proposed the structures, r²SCAN+rVV10 converged them, and any other method is a single point on those. This sort of step missed our check against measurements. Against 6 measured barriers to the desorption of H₂ from Si, Ge and diamond, and of HCl and HBr from Ge, with zero-point terms added and the lowest of our mechanisms for each, r²SCAN+rVV10 was off by 0.33 eV on average (15% of their mean size), and too high in 4. On the same structures the error was 0.34 eV (15%) in HSE06-D3(BJ), 0.43 eV (19%) in rev-vdW-DF2, 0.49 eV (21%) in RPBE. Of 8 differences over 0.3 eV between those cases, r²SCAN+rVV10 had the right sign in 8, and was off by 0.63 eV (39%) on average. Most of the references rest on desorption peaks with an assumed prefactor, and are uncertain by about 15%. The largest misses, on diamond, are each for one mechanism. RPBE has no dispersion term, so can put a state that dispersion binds, as it does a large adsorbed molecule, far too high. The methods' agreement is therefore also counted without it."}], "members": [{"member": "(001)-2×1 with rebonded SB steps, at two neighbouring rebonded atoms at a step's foot (Ge–CH₃ and Ge–H)", "note": "Its own record lists a doubt.", "r²SCAN+rVV10": 2.47, "CCSD(T) on a cluster": 2.8, "HSE06-D3(BJ)": 2.52, "rev-vdW-DF2": 2.22, "RPBE": 2.27, "ωB97M-V on a cluster": 2.83}, {"member": "(001)-2×1 with unrebonded SB steps, at two neighbouring atoms of a step's edge (Ge–CH₃ and Ge–H)", "note": "Its own record lists a doubt.", "r²SCAN+rVV10": 2.48, "CCSD(T) on a cluster": 2.82, "HSE06-D3(BJ)": 2.57, "rev-vdW-DF2": 2.26, "RPBE": 2.34, "ωB97M-V on a cluster": 2.82}, {"member": "(001)-2×1, at the two atoms of one dimer (Ge–CH₃ and Ge–H)", "r²SCAN+rVV10": 2.47, "CCSD(T) on a cluster": 2.74, "HSE06-D3(BJ)": 2.51, "rev-vdW-DF2": 2.26, "RPBE": 2.3, "ωB97M-V": 2.8}, {"member": "(110), at two bonded surface atoms (Ge–CH₃ and Ge–H)", "r²SCAN+rVV10": 2.61, "CCSD(T) on a cluster": 2.88, "HSE06-D3(BJ)": 2.67, "rev-vdW-DF2": 2.39, "RPBE": 2.44, "ωB97M-V on a cluster": 2.91}, {"member": "(111), at two neighbouring top atoms (Ge–CH₃ and Ge–H)", "note": "Its own record lists a doubt.", "r²SCAN+rVV10": 2.58, "HSE06-D3(BJ)": 2.66, "rev-vdW-DF2": 2.34, "RPBE": 2.41}], "agreement": {"margin": 0.03, "all methods but CCSD(T) on a cluster and RPBE and ωB97M-V on a cluster": {"on_each_member's_sign": {"agree": 5, "disagree": 0}, "on_each_pair's_order": {"agree": 6, "disagree": 0, "too_close_to_tell": 4}}, "all methods": {"on_each_member's_sign": {"agree": 5, "disagree": 0}, "on_each_pair's_order": {"agree": 6, "disagree": 1, "too_close_to_tell": 3}}, "HSE06-D3(BJ) against r²SCAN+rVV10": {"on_each_member's_sign": {"agree": 5, "disagree": 0}, "on_each_pair's_order": {"agree": 6, "disagree": 0, "too_close_to_tell": 4}, "mean_difference": 0.064, "mean_absolute_difference_as_percent_of_the_mean_size": 2.5, "mean_absolute_difference_in_changes_between_members_as_percent_of_their_mean_size": 33.3}, "rev-vdW-DF2 against r²SCAN+rVV10": {"on_each_member's_sign": {"agree": 5, "disagree": 0}, "on_each_pair's_order": {"agree": 6, "disagree": 0, "too_close_to_tell": 4}, "mean_difference": -0.228, "mean_absolute_difference_as_percent_of_the_mean_size": 9.0, "mean_absolute_difference_in_changes_between_members_as_percent_of_their_mean_size": 25.6}, "RPBE against r²SCAN+rVV10": {"on_each_member's_sign": {"agree": 5, "disagree": 0}, "on_each_pair's_order": {"agree": 6, "disagree": 0, "too_close_to_tell": 4}, "mean_difference": -0.17, "mean_absolute_difference_as_percent_of_the_mean_size": 6.7, "mean_absolute_difference_in_changes_between_members_as_percent_of_their_mean_size": 30.8}, "CCSD(T) on a cluster against r²SCAN+rVV10": {"on_each_member's_sign": {"agree": 4, "disagree": 0}, "on_each_pair's_order": {"agree": 3, "disagree": 0, "too_close_to_tell": 3}, "mean_difference": 0.302, "mean_absolute_difference_as_percent_of_the_mean_size": 12.1, "mean_absolute_difference_in_changes_between_members_as_percent_of_their_mean_size": 62.8}, "ωB97M-V on a cluster against r²SCAN+rVV10": {"on_each_member's_sign": {"agree": 3, "disagree": 0}, "on_each_pair's_order": {"agree": 2, "disagree": 0, "too_close_to_tell": 1}, "mean_difference": 0.333, "mean_absolute_difference_as_percent_of_the_mean_size": 13.2, "mean_absolute_difference_in_changes_between_members_as_percent_of_their_mean_size": 42.9}}}, {"quantity": "the reaction energy, in eV", "methods_and_checks": [{"for": ["(001)-2×1 with rebonded SB steps, at two neighbouring rebonded atoms at a step's foot (Ge–CH₃ and Ge–H)", "(001)-2×1 with unrebonded SB steps, at two neighbouring atoms of a step's edge (Ge–CH₃ and Ge–H)", "(001)-2×1, at the two atoms of one dimer (Ge–CH₃ and Ge–H)", "(110), at two bonded surface atoms (Ge–CH₃ and Ge–H)"], "about": "Plane-wave PAW DFT on slabs in the DFT code, with no zero-point terms. A learned potential proposed the structures, r²SCAN+rVV10 converged them, and any other method is a single point on those. This sort of step missed our check against measurements. Against 6 measured barriers to the desorption of H₂ from Si, Ge and diamond, and of HCl and HBr from Ge, with zero-point terms added and the lowest of our mechanisms for each, r²SCAN+rVV10 was off by 0.33 eV on average (15% of their mean size), and too high in 4. On the same structures the error was 0.34 eV (15%) in HSE06-D3(BJ), 0.43 eV (19%) in rev-vdW-DF2, 0.49 eV (21%) in RPBE. Of 8 differences over 0.3 eV between those cases, r²SCAN+rVV10 had the right sign in 8, and was off by 0.63 eV (39%) on average. Most of the references rest on desorption peaks with an assumed prefactor, and are uncertain by about 15%. The largest misses, on diamond, are each for one mechanism. RPBE has no dispersion term, so can put a state that dispersion binds, as it does a large adsorbed molecule, far too high. The methods' agreement is therefore also counted without it. A value “on a cluster” is a hybrid's on the slab, corrected to the named method on a cluster that is cut from it, and so isn't independent of that hybrid's."}, {"for": ["(111), at two neighbouring top atoms (Ge–CH₃ and Ge–H)"], "about": "Plane-wave PAW DFT on slabs in the DFT code, with no zero-point terms. A learned potential proposed the structures, r²SCAN+rVV10 converged them, and any other method is a single point on those. This sort of step missed our check against measurements. Against 6 measured barriers to the desorption of H₂ from Si, Ge and diamond, and of HCl and HBr from Ge, with zero-point terms added and the lowest of our mechanisms for each, r²SCAN+rVV10 was off by 0.33 eV on average (15% of their mean size), and too high in 4. On the same structures the error was 0.34 eV (15%) in HSE06-D3(BJ), 0.43 eV (19%) in rev-vdW-DF2, 0.49 eV (21%) in RPBE. Of 8 differences over 0.3 eV between those cases, r²SCAN+rVV10 had the right sign in 8, and was off by 0.63 eV (39%) on average. Most of the references rest on desorption peaks with an assumed prefactor, and are uncertain by about 15%. The largest misses, on diamond, are each for one mechanism. RPBE has no dispersion term, so can put a state that dispersion binds, as it does a large adsorbed molecule, far too high. The methods' agreement is therefore also counted without it."}], "members": [{"member": "(001)-2×1 with rebonded SB steps, at two neighbouring rebonded atoms at a step's foot (Ge–CH₃ and Ge–H)", "note": "Its own record lists a doubt.", "r²SCAN+rVV10": 1.33, "HSE06-D3(BJ)": 1.38, "rev-vdW-DF2": 1.19, "RPBE": 0.86}, {"member": "(001)-2×1 with unrebonded SB steps, at two neighbouring atoms of a step's edge (Ge–CH₃ and Ge–H)", "note": "Its own record lists a doubt.", "r²SCAN+rVV10": 1.26, "HSE06-D3(BJ)": 1.34, "rev-vdW-DF2": 1.2, "RPBE": 0.69}, {"member": "(001)-2×1, at the two atoms of one dimer (Ge–CH₃ and Ge–H)", "r²SCAN+rVV10": 1.18, "CCSD(T) on a cluster": 1.26, "HSE06-D3(BJ)": 1.18, "rev-vdW-DF2": 0.87, "RPBE": 0.54, "ωB97M-V": 1.32}, {"member": "(110), at two bonded surface atoms (Ge–CH₃ and Ge–H)", "r²SCAN+rVV10": 1.09, "CCSD(T) on a cluster": 1.17, "HSE06-D3(BJ)": 1.1, "rev-vdW-DF2": 0.78, "RPBE": 0.35, "ωB97M-V on a cluster": 1.17}, {"member": "(111), at two neighbouring top atoms (Ge–CH₃ and Ge–H)", "note": "Its own record lists a doubt.", "r²SCAN+rVV10": 1.42, "HSE06-D3(BJ)": 1.48, "rev-vdW-DF2": 1.37, "RPBE": 0.97}], "agreement": {"margin": 0.03, "all methods but RPBE and CCSD(T) on a cluster and ωB97M-V on a cluster": {"on_each_member's_sign": {"agree": 5, "disagree": 0}, "on_each_pair's_order": {"agree": 9, "disagree": 0, "too_close_to_tell": 1}}, "all methods": {"on_each_member's_sign": {"agree": 5, "disagree": 0}, "on_each_pair's_order": {"agree": 9, "disagree": 0, "too_close_to_tell": 1}}, "HSE06-D3(BJ) against r²SCAN+rVV10": {"on_each_member's_sign": {"agree": 5, "disagree": 0}, "on_each_pair's_order": {"agree": 10, "disagree": 0}, "mean_difference": 0.04, "mean_absolute_difference_as_percent_of_the_mean_size": 3.2, "mean_absolute_difference_in_changes_between_members_as_percent_of_their_mean_size": 25.9}, "rev-vdW-DF2 against r²SCAN+rVV10": {"on_each_member's_sign": {"agree": 5, "disagree": 0}, "on_each_pair's_order": {"agree": 9, "disagree": 0, "too_close_to_tell": 1}, "mean_difference": -0.174, "mean_absolute_difference_as_percent_of_the_mean_size": 13.9, "mean_absolute_difference_in_changes_between_members_as_percent_of_their_mean_size": 95.1}, "RPBE against r²SCAN+rVV10": {"on_each_member's_sign": {"agree": 5, "disagree": 0}, "on_each_pair's_order": {"agree": 10, "disagree": 0}, "mean_difference": -0.574, "mean_absolute_difference_as_percent_of_the_mean_size": 45.7, "mean_absolute_difference_in_changes_between_members_as_percent_of_their_mean_size": 92.6}, "CCSD(T) on a cluster against r²SCAN+rVV10": {"on_each_member's_sign": {"agree": 2, "disagree": 0}, "on_each_pair's_order": {"agree": 1, "disagree": 0}, "mean_difference": 0.08, "mean_absolute_difference_as_percent_of_the_mean_size": 7.0, "mean_absolute_difference_in_changes_between_members_as_percent_of_their_mean_size": 0.0}}}]}